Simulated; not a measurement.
{"series": "A metal's adatom takes a ligand from the terrace and desorbs (the metal and its face: W on W(110); the element that it takes: F; the atoms of that element that it already has: 3; the atoms of that element on the cell's terrace: 1)", "what_changes": "its other ligands, which are O atoms", "about": "These values are gathered from the members' own records, and the series may have further members that aren't given here. A pair of members is compared in the methods that have both. The methods disagree on it if two put it in opposite orders, each by more than any stated margin, and it's otherwise too close to tell if one is within that margin. Signs are counted likewise. A percentage is null where the mean size is within the margin. Agreement between methods doesn't show that they're right.", "quantities": [{"quantity": "the barrier to the ligand's uptake, from the lowest earlier minimum, in eV", "methods_and_checks": ["Plane-wave PAW DFT on slabs in the DFT code, with no zero-point terms. A learned potential proposed the structures, r²SCAN+rVV10 converged them, and any other method is a single point on those. This sort of step hasn't been checked against measurements. In a related check of 14 measured bonds of H, O, Cl and I atoms to metals, r²SCAN+rVV10 overbound by a mean 12% (28% in the four with a halogen), where RPBE erred by 5%. RPBE has no dispersion term, so can put a state that dispersion binds, as it does a large adsorbed molecule, far too high. The methods' agreement is therefore also counted without it. Each member's path starts from just one arrangement. So a difference of several tenths of an eV, or as much as a barrier itself, may only reflect the side from which the ligand comes, or a missed path."], "members": [{"member": "0", "note": "Its own record lists a doubt. ", "r²SCAN+rVV10": 1.06, "rev-vdW-DF2": 0.97, "RPBE": 1.02}, {"member": "1", "note": "It counts from a form of the surface 0.15 eV below the prepared one. The barrier counts from before a move of 4.7 Å to the path's start, whose own saddle wasn't located. ", "r²SCAN+rVV10": 1.03, "rev-vdW-DF2": 0.97, "RPBE": 1.01}], "agreement": {"margin": 0.03, "all methods but RPBE": {"on_each_member's_sign": {"agree": 2, "disagree": 0}, "on_each_pair's_order": {"agree": 0, "disagree": 0, "too_close_to_tell": 1}}, "all methods": {"on_each_member's_sign": {"agree": 2, "disagree": 0}, "on_each_pair's_order": {"agree": 0, "disagree": 0, "too_close_to_tell": 1}}, "rev-vdW-DF2 against r²SCAN+rVV10": {"on_each_member's_sign": {"agree": 2, "disagree": 0}, "on_each_pair's_order": {"agree": 0, "disagree": 0, "too_close_to_tell": 1}, "mean_difference": -0.075, "mean_absolute_difference_as_percent_of_the_mean_size": 7.2, "mean_absolute_difference_in_changes_between_members_as_percent_of_their_mean_size": 100.0}, "RPBE against r²SCAN+rVV10": {"on_each_member's_sign": {"agree": 2, "disagree": 0}, "on_each_pair's_order": {"agree": 0, "disagree": 0, "too_close_to_tell": 1}, "mean_difference": -0.03, "mean_absolute_difference_as_percent_of_the_mean_size": 2.9, "mean_absolute_difference_in_changes_between_members_as_percent_of_their_mean_size": 66.7}}}, {"quantity": "the reaction energy of the ligand's uptake, to the lowest adsorbed product found, in eV", "methods_and_checks": ["Plane-wave PAW DFT on slabs in the DFT code, with no zero-point terms. A learned potential proposed the structures, r²SCAN+rVV10 converged them, and any other method is a single point on those. This sort of step hasn't been checked against measurements. In a related check of 14 measured bonds of H, O, Cl and I atoms to metals, r²SCAN+rVV10 overbound by a mean 12% (28% in the four with a halogen), where RPBE erred by 5%. RPBE has no dispersion term, so can put a state that dispersion binds, as it does a large adsorbed molecule, far too high. The methods' agreement is therefore also counted without it."], "members": [{"member": "0", "note": "Its own record lists a doubt.", "r²SCAN+rVV10": 0.32, "rev-vdW-DF2": 0.29, "RPBE": 0.28}, {"member": "1", "note": "It counts from a form of the surface 0.15 eV below the prepared one.", "r²SCAN+rVV10": 0.87, "rev-vdW-DF2": 0.8, "RPBE": 0.8}], "agreement": {"margin": 0.03, "all methods but RPBE": {"on_each_member's_sign": {"agree": 2, "disagree": 0}, "on_each_pair's_order": {"agree": 1, "disagree": 0}}, "all methods": {"on_each_member's_sign": {"agree": 2, "disagree": 0}, "on_each_pair's_order": {"agree": 1, "disagree": 0}}, "rev-vdW-DF2 against r²SCAN+rVV10": {"on_each_member's_sign": {"agree": 2, "disagree": 0}, "on_each_pair's_order": {"agree": 1, "disagree": 0}, "mean_difference": -0.05, "mean_absolute_difference_as_percent_of_the_mean_size": 8.4, "mean_absolute_difference_in_changes_between_members_as_percent_of_their_mean_size": 7.3}, "RPBE against r²SCAN+rVV10": {"on_each_member's_sign": {"agree": 2, "disagree": 0}, "on_each_pair's_order": {"agree": 1, "disagree": 0}, "mean_difference": -0.055, "mean_absolute_difference_as_percent_of_the_mean_size": 9.2, "mean_absolute_difference_in_changes_between_members_as_percent_of_their_mean_size": 5.5}}}, {"quantity": "the desorption energy of the lowest adsorbed product found, in eV", "methods_and_checks": ["Plane-wave PAW DFT on slabs in the DFT code, with no zero-point terms. A learned potential proposed the structures, r²SCAN+rVV10 converged them, and any other method is a single point on those. This sort of step hasn't been checked against measurements. In a related check of 14 measured bonds of H, O, Cl and I atoms to metals, r²SCAN+rVV10 overbound by a mean 12% (28% in the four with a halogen), where RPBE erred by 5%. RPBE has no dispersion term, so can put a state that dispersion binds, as it does a large adsorbed molecule, far too high. The methods' agreement is therefore also counted without it."], "members": [{"member": "0", "note": "Its own record lists a doubt.", "r²SCAN+rVV10": 4.84, "rev-vdW-DF2": 4.3, "RPBE": 3.13}, {"member": "1", "r²SCAN+rVV10": 3.34, "rev-vdW-DF2": 2.81, "RPBE": 1.35}], "agreement": {"margin": 0.03, "all methods but RPBE": {"on_each_member's_sign": {"agree": 2, "disagree": 0}, "on_each_pair's_order": {"agree": 1, "disagree": 0}}, "all methods": {"on_each_member's_sign": {"agree": 2, "disagree": 0}, "on_each_pair's_order": {"agree": 1, "disagree": 0}}, "rev-vdW-DF2 against r²SCAN+rVV10": {"on_each_member's_sign": {"agree": 2, "disagree": 0}, "on_each_pair's_order": {"agree": 1, "disagree": 0}, "mean_difference": -0.535, "mean_absolute_difference_as_percent_of_the_mean_size": 13.1, "mean_absolute_difference_in_changes_between_members_as_percent_of_their_mean_size": 0.7}, "RPBE against r²SCAN+rVV10": {"on_each_member's_sign": {"agree": 2, "disagree": 0}, "on_each_pair's_order": {"agree": 1, "disagree": 0}, "mean_difference": -1.85, "mean_absolute_difference_as_percent_of_the_mean_size": 45.2, "mean_absolute_difference_in_changes_between_members_as_percent_of_their_mean_size": 18.7}}}, {"quantity": "the reaction energy, to the product in the gas, in eV", "methods_and_checks": ["Plane-wave PAW DFT on slabs in the DFT code, with no zero-point terms. A learned potential proposed the structures, r²SCAN+rVV10 converged them, and any other method is a single point on those. This sort of step hasn't been checked against measurements. In a related check of 14 measured bonds of H, O, Cl and I atoms to metals, r²SCAN+rVV10 overbound by a mean 12% (28% in the four with a halogen), where RPBE erred by 5%. RPBE has no dispersion term, so can put a state that dispersion binds, as it does a large adsorbed molecule, far too high. The methods' agreement is therefore also counted without it."], "members": [{"member": "0", "note": "Its own record lists a doubt.", "r²SCAN+rVV10": 5.16, "rev-vdW-DF2": 4.59, "RPBE": 3.41}, {"member": "1", "note": "It counts from a form of the surface 0.15 eV below the prepared one.", "r²SCAN+rVV10": 4.22, "rev-vdW-DF2": 3.61, "RPBE": 2.15}], "agreement": {"margin": 0.03, "all methods but RPBE": {"on_each_member's_sign": {"agree": 2, "disagree": 0}, "on_each_pair's_order": {"agree": 1, "disagree": 0}}, "all methods": {"on_each_member's_sign": {"agree": 2, "disagree": 0}, "on_each_pair's_order": {"agree": 1, "disagree": 0}}, "rev-vdW-DF2 against r²SCAN+rVV10": {"on_each_member's_sign": {"agree": 2, "disagree": 0}, "on_each_pair's_order": {"agree": 1, "disagree": 0}, "mean_difference": -0.59, "mean_absolute_difference_as_percent_of_the_mean_size": 12.6, "mean_absolute_difference_in_changes_between_members_as_percent_of_their_mean_size": 4.3}, "RPBE against r²SCAN+rVV10": {"on_each_member's_sign": {"agree": 2, "disagree": 0}, "on_each_pair's_order": {"agree": 1, "disagree": 0}, "mean_difference": -1.91, "mean_absolute_difference_as_percent_of_the_mean_size": 40.7, "mean_absolute_difference_in_changes_between_members_as_percent_of_their_mean_size": 34.0}}}]}